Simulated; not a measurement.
{"formula": "Ca2YPt3", "space_group": "Cmmm", "property": "optical response and colour of a metal", "method": {"name": "r²SCAN", "program": "dft", "known_error": "In our tests on 21 metals, its reflectance near 633 nm missed the measured one by 4 percentage points in the median, but by 19 to 28 in copper, TiN and AuAl₂, and in an earlier test by 38 in VN."}, "notes": ["The spectrum is that of independent particles, without local fields or spin–orbit coupling. The free electrons' damping isn't calculated, but taken as 0.1 eV. The transitions between bands are smeared by 0.1 eV, and their lifetimes, which would smooth peaks and dips, are left out.", "A reflectance is a flat surface's at normal incidence, and the colour is that of its mirror reflection in daylight. They and ε are means over polarisations. The film is free-standing and has that mean ε, and the sunlight is AM1.5G. The sphere is far smaller than the wavelength, and a value for a range is a mean over photon energy.", "The lowest plasmon is taken as the first energy at which ε₁ rises through zero with an ε₂ under 2, or under 5 if that zero is sharp. The strongest peak of energy loss can lie far higher. Over 8 eV ε₁ often grazes zero, so the plasmon can be many eV wide, and another zero could have counted. Its energy hasn't been tested against measurement."], "values": {"unscreened_plasma_energy_of_free_electrons_eV": 5.43, "least_unscreened_plasma_energy_over_polarisations_eV": 5.29, "polarisation_of_plasmon_and_onset": "none, as they are those of the mean ε", "lowest_plasmon_eV": 10.77, "interband_onset_eV": null, "reflectance_percent": {"450 nm": 53, "550 nm": 66, "633 nm": 72, "650 nm": 72}, "permittivity_at_633_nm": {"ε1": -14, "ε2": 14}, "interband_ε2": {"0.5 eV": 16, "0.75 eV": 11, "1 eV": 24, "1.25 eV": 35, "1.5 eV": 29, "2 eV": 12, "3 eV": 5.6, "5 eV": 6.1}, "plasmonic_quality_−ε1/ε2_at_633_nm": 1.0, "colour_CIELAB": {"L*": 85, "a*": 1, "b*": 13, "C*": 13}, "sunlight_absorbed_by_an_opaque_piece_percent": 35, "daylight_through_a_10_nm_film_percent": 37, "width_of_hyperbolic_range_eV": 0.0, "absorption_of_a_small_sphere_in_water_um2_per_um3": {"400 to 700 nm": 30, "700 to 1350 nm": 4.6}, "mean_interband_ε2_from_800_to_2500_nm": 23}, "structure": {"cell": {"a": 4.905, "b": 14.732, "c": 6.969}, "sites": [["Ca", "2a", 0, 0, 0], ["Ca", "2d", 0, 0, 0.5], ["Ca", "4i", 0, 0.3334, 0], ["Y", "4j", 0, 0.337, 0.5], ["Pt", "4l", 0, 0.5, 0.2547], ["Pt", "8n", 0, 0.1724, 0.2656]], "relaxed_in": "r²SCAN", "starting_structure": "a calculated one from the Alexandria database"}, "ground_state": {"method": "r²SCAN", "program": "dft", "energy_above_hull_meV_per_atom": 24, "magnetic_order": "none"}, "notes_on_the_results": {"notes": ["The free electrons' plasma energy is 5.43 eV (5.5 along a, 5.3 along b and 5.5 along c). The mean ε₁ first rises through zero at 0.99 eV, but with an ε₂ of 26 that is too damped to count as a plasmon. The lowest zero that is sharp, or has little loss, is the plasmon at 10.77 eV.", "Up to 8 eV, the mean ε₂ of the transitions between bands has local peaks of 35 at 1.2 eV and 8.6 at 5.5 eV. It is already over 1 at 0.3 eV, the lowest energy that is looked at, so no onset is given. A clear window, in which it stays under 1 just above the plasmon, is looked for only where the plasmon lies under 5 eV.", "Between 0.5 and 5 eV, a small sphere of it in water absorbs with its most prominent peak at 2.93 eV, where its cross-section for each volume is 52 μm² per μm³ and ε is −2.4 + 5.7i. The sphere's plasmon needs ε₁ near −3.5 and a small ε₂.", "From 3.59 eV to 3.76 eV, ε₁ is negative for one polarisation and positive for another, and that is the widest of several such stretches. But to count as hyperbolic it has to be larger in size than ε₂ in both, and no such range is 0.05 eV wide. Within that stretch it comes nearest at 3.69 eV, where ε is −0.16 + 5.8i along a, 0.07 + 5.9i along b and 0.14 + 5.8i along c."]}, "run_times": {"this_property": ["r²SCAN single point with independent-particle optics (12 atoms, 270 k-points, 135-point k-mesh for the optics, 220 bands, k·p interpolation between the k-points): 2.5 min on 4 vCPUs (AMD EPYC)."]}}